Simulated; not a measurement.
{"formula": "Na3IrO4", "space_group": "Cmmm", "property": "magnetic ground state among collinear orders", "method": {"name": "r²SCAN", "program": "The DFT code, and the DFT code for spin–orbit coupling, in r²SCAN's locally collinear form", "known_error": "On insulators without a U in our tests, it told rightly whether a magnet has a net moment or is an antiferromagnet in 124 of 135, missed measured ordered moments by 0.4 μB on average, and gave an order to 9 of 22 that really have none. Its competing phases and elements may have used any of our builds. Put on one zero, their energies agreed within 0.13 meV per atom in nine of ten, but about one magnetic run in fifty ended in another state."}, "notes": ["The moments are spins alone, and a site's is that within a sphere whose radius is about 0.4 of its atom's shortest bond. That holds only a third to three quarters of a 4d or 5d ion's spin.", "A label such as O1 counts that element's sites, in the structure's order.", "The values with spin–orbit coupling rest on a further run, with no atom moved and the spins started along c. All the others leave it out.", "The magnetic orders were compared without spin–orbit coupling, which is strong on Ir, and can change which is lowest."], "caution": "Some of these results are doubtful; see the notes after them.", "values": {"magnetic_order": "antiferromagnetic", "kind_of_order_is_decided_in_this_method": true, "net_moment_μB_per_formula_unit": 0.0, "site_moments_μB": {"Ir": [0.76, -0.76], "O1": [0.03, -0.03], "O2": [0.33, -0.33]}, "with_spin_orbit": {"sizes_of_spin_moments_μB": {"Ir": 0.72, "O": {"from": 0.03, "to": 0.32}}}, "without_it_on_the_same_k_points": {"sizes_of_spin_moments_μB": {"Ir": 0.77, "O": {"from": 0.03, "to": 0.33}}}, "list_of_orders": [{"order": "the ground state's order (spins opposed in none of the Ir–Ir pairs at 3.18 Å and all at 5.55 Å)", "energy_meV_per_magnetic_atom": -12.3}, {"order": "spins opposed in none of the Ir–Ir pairs at 3.18 Å and half at 5.55 Å", "energy_meV_per_magnetic_atom": -6.5}, {"order": "spins opposed in half of the Ir–Ir pairs at 3.18 Å and half at 5.55 Å", "energy_meV_per_magnetic_atom": -3.0}, {"order": "parallel spins", "energy_meV_per_magnetic_atom": 0}, {"order": "spins opposed in all of the Ir–Ir pairs at 3.18 Å and all at 5.55 Å", "energy_meV_per_magnetic_atom": 4.8}]}, "structure": {"cell": {"a": 6.399, "b": 9.073, "c": 3.183}, "sites": [["Na", "2a", 0, 0, 0], ["Na", "4f", 0.25, 0.25, 0.5], ["Ir", "2b", 0.5, 0, 0], ["O", "4h", 0.2958, 0, 0.5], ["O", "4i", 0, 0.2903, 0]], "relaxed_in": "r²SCAN", "starting_structure": "a calculated one, made by putting other elements into a structure from the Materials Project or the Crystallography Open Database and relaxing it with the learned potential PET-OMat"}, "ground_state": {"method": "r²SCAN", "program": "The DFT code, and the DFT code for spin–orbit coupling, in r²SCAN's locally collinear form", "energy_above_hull_meV_per_atom": 18}, "notes_on_the_results": {"notes": ["By their coarse meshes of k-points, the list's energies can be several meV off.", "The crystal lies 18 meV per atom above another structure of this formula, one from our own calculations in space group C2/m.", "Spins are parallel out to 3.18 Å, and opposed in all of the Ir–Ir pairs at 5.55 Å and in none at 6.37 Å. The spins form alternating (010) layers, 4.5 Å apart.", "This is the lowest state found from eight collinear starts. The list's distances and energies, per Ir, are from rougher runs with fewer k-points, on the structure relaxed from parallel spins. With the full k-points, and relaxed only where that promised a gain, this state lies 12.2 meV per Ir below parallel spins. Relaxing this order promised next to no gain, so its structure is the one to which the parallel start relaxed. The list leaves out further states, from +5.4 up.", "Without a U, the gap in r²SCAN of a compound with moments on an open d shell can be several times too narrow.", "By the formula's charges, its Ir has four 5d electrons, and in an octahedron spin–orbit coupling usually leaves such an ion with no moment (J = 0). So the real crystal may well have no moments on Ir, and no order of them. In our tests K₂OsBr₆ and Ba₂YIrO₆ kept their moments even with the coupling, though both are really non-magnetic (Warzanowski et al., doi:10.1103/PhysRevB.108.125120, 2023; and Hammerath et al., arXiv:1707.06027, 2017).", "The two runs' gaps are 0.94 eV with the coupling and 1.01 eV without it, and the gap that is given adds that change to the ground state's own.", "With spin–orbit coupling, Ir's spin density can point many ways within each atom, and r²SCAN has no unique form for that. The run with it takes the locally collinear form, which follows the spin's direction at each point. The gap and Ir's spin can depend strongly on that choice, and on the code. The projected form, which is the DFT code's default and takes only the spin along one axis, tends to give narrower gaps, and the multicollinear form wider ones. None is known to be the most accurate.", "The integral of the spin density's size, whatever its direction, is 1.98 μB per formula unit with the coupling and 2.08 without it."]}}